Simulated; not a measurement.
{"formula": "ReSbOF10", "space_group": "Cmmm", "property": "refractive index and optical absorption", "method": {"name": "r²SCAN+rVV10 by independent particles, moved to HSE06's gap, without excitons, local fields, phonons or spin–orbit coupling", "program": "dft", "known_error": "In our tests on three crystals of molecules or rare-gas atoms the refractive index was 6 to 9% too high, partly because their relaxed cells are denser than the measured ones."}, "notes": ["If p, d or f levels of Re and Sb form a band edge, spin–orbit coupling mixes them, which can brighten a weak or forbidden transition, though not one that parity forbids, and can shrink the spread between polarisations.", "The onsets rest on HSE06's gap, which is too narrow in such crystals, and leave out excitons, which lower a real edge and so take back much of that error, or reverse it. In our two tests, that gap lay 0.3 and 0.4 eV above the measured edge of absorption.", "Coordinates of k are in the reciprocal axes of the conventional cell.", "The remaining notes are on the crystal's structure and ground state.", "In a crystal of molecules, the gap in r²SCAN+rVV10 was typically 35 to 45% narrower than by G₀W₀ in our tests."], "values": {"refractive_index_at_long_wavelengths": 1.58, "electronic_permittivity": 2.51, "refractive_index_at_589_nm": 1.61, "refractive_index_at_589_nm_by_polarisation": {"along a": 1.64, "along b": 1.58, "along c": 1.59}, "birefringence_at_long_wavelengths": 0.056, "birefringence_at_589_nm": 0.059, "abbe_number": 37, "onset_of_direct_absorption_at_1_per_μm_eV": 4.43, "onset_above_band_gap_eV": 0.05, "onset_of_direct_absorption_at_10_per_μm_eV": 5.33, "direct_absorption_at_589_nm_per_μm": 0, "efficiency_of_an_ideal_solar_cell_0.5_μm_thick_by_direct_absorption_percent": 0.0}, "structure": {"cell": {"a": 10.438, "b": 11.473, "c": 6.472}, "sites": [["Re", "4g", 0.2005, 0, 0], ["Sb", "4j", 0, 0.3205, 0.5], ["O", "4g", 0.3587, 0, 0], ["F", "2a", 0, 0, 0], ["F", "2c", 0.5, 0, 0.5], ["F", "4j", 0, 0.1578, 0.5], ["F", "8o", 0.1734, 0, 0.2769], ["F", "8p", 0.171, 0.1557, 0], ["F", "16r", 0.1268, 0.3333, 0.2962]], "relaxed_in": "r²SCAN+rVV10", "starting_structure": "a measured one from the Crystallography Open Database"}, "ground_state": {"method": "r²SCAN+rVV10", "program": "dft", "energy_above_hull_meV_per_atom": 0, "magnetic_order": "none"}, "notes_on_the_results": {"notes": ["Every transition is moved up by 1.46 eV, which makes the least direct gap 4.39 eV, as in HSE06. That is also its band gap, to within 0.02 eV.", "The transition across r²SCAN+rVV10's least direct gap, at the zone-boundary point k = (0, 1, 0.5), is forbidden or nearly so: its Kane energy 2|p|²/m is under 0.01 eV. The first transition at that point whose mean Kane energy is 1 eV or more lies 2.37 eV higher.", "Some polarisation reaches 1 per μm at 4.42 eV, and each has done so by 4.75 eV. But they don't all reach it at once until 5.03 eV. By axis, it is first reached at 4.75 eV along a, 4.42 eV along b and 4.42 eV along c.", "Up to 11 eV, the mean ε₂, smoothed by 0.1 eV, has peaks of 0.56 at 5.4 eV, 3.5 at 6.9 eV, 3.5 at 7.4 eV and 0.94 at 9.4 eV.", "The remaining notes are on the crystal's structure and ground state.", "Its volume ends 5% smaller than in the measured structure from which it began. The calculation leaves out thermal and zero-point expansion.", "The crystal's relaxation began in space group P2 with 26 atoms in the primitive cell, and ended within 0.03 Å of the higher symmetry of space group Cmmm."]}, "run_times": {"this_property": ["HSE06 single point with band energies (26 atoms, 24 k-points, bands at 4 k-points): 51 s on 16 vCPUs (Intel Xeon).", "r²SCAN+rVV10 single point with independent-particle optics (26 atoms, 48 k-points, 12-point k-mesh for the optics, 198 bands, k·p interpolation between the k-points): 77 s on 16 vCPUs (Intel Xeon).", "r²SCAN+rVV10 single point with independent-particle optics (26 atoms, 48 k-points, 1 k-point for the optics, 52 empty bands): 46 s on 16 vCPUs (Intel Xeon).", "Together these used 46 vCPU-minutes."]}}